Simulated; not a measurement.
{"formula": "BaLa3Mn4O12", "space_group": "Im-3m", "property": "relaxed structure and formation energy", "method": {"name": "r²SCAN+U (U = 1.7 eV on Mn)", "program": "dft", "known_error": "On oxides and halides with a U in our tests, it missed measured formation enthalpies by 0.03 eV per atom and volumes by 1% on average. Its competing phases and elements may have used any of our builds. Put on one zero, their energies agreed within 0.13 meV per atom in nine of ten, but about one magnetic run in fifty ended in another state."}, "notes": ["A learned potential took the relaxation's first steps, and DFT finished it. No distortion of lower symmetry was looked for, except any that an order of spins or orbitals brings, so the crystal may be unstable against one.", "The hull is built from a list of measured and predicted phases of these elements, in the same method. Most of those were relaxed by a learned potential and then loosely by DFT, which in a few left the potential's cell as it was.", "The energies of the metals with a U, and of O₂, F₂ and Cl₂, each have a shift that is fitted to measured formation enthalpies.", "The states at the Fermi level are averaged over about 0.1 eV.", "The formation energy is relative to bcc Ba, double hcp La, Mn's fitted energy and O₂'s fitted energy.", "The relaxed crystal is itself among the listed phases, one from the Materials Project.", "r²SCAN+U can choose the wrong magnetic order, or give one to a crystal that really has none."], "caution": "Some of these results are doubtful; see the notes after them.", "structure": {"cell": {"a": 7.813}, "sites": [["Ba", "2a", 0, 0, 0], ["La", "6b", 0, 0.5, 0.5], ["Mn", "8c", 0.25, 0.25, 0.25], ["O", "24h", 0, 0.2563, 0.2563]], "relaxed_in": "r²SCAN+U (U = 1.7 eV on Mn)", "before_relaxation": {"source": "a calculated one from the Alexandria database", "space_group": "Im-3m", "cell": {"a": 7.899}, "sites": [["Ba", "2a", 0, 0, 0], ["La", "6b", 0, 0.5, 0.5], ["Mn", "8c", 0.25, 0.25, 0.25], ["O", "24h", 0, 0.2571, 0.2571]]}}, "values": {"formation_energy_eV_per_atom": -2.892, "energy_above_hull_meV_per_atom": 7, "band_gap_eV": 0.0, "states_at_fermi_level_per_eV_per_atom": 0.08, "unenhanced_sommerfeld_coefficient_mJ_per_K2_per_mol_of_atoms": 0.19, "density_g_per_cm3": 6.72, "volume_Å3_per_atom": 11.92, "magnetic_order": "ferromagnetic", "kind_of_order_is_decided_in_this_method": true, "net_moment_μB_per_formula_unit": 15.0, "dimensions_of_bonding": 3, "is_polar": false, "nearest_neighbours_Å": {"Mn–O": 1.95, "La–O": 2.69, "Ba–O": 2.83}, "neighbours": {"Ba": "12 O at 2.83 Å [BaO₁₂ cuboctahedron]", "La": "12 O (4 at 2.69 and 8 at 2.76 Å) [LaO₁₂ cuboctahedron]", "Mn": "6 O at 1.95 Å [MnO₆ octahedron]", "O": "2 Mn at 1.95 Å (176° apart), 3 La (1 at 2.69 and 2 at 2.76 Å) and 1 Ba at 2.83 Å"}, "shortest_distances_of_other_pairs_Å": {"Ba–Mn": 3.38, "La–Mn": 3.38, "Ba–La": 3.91, "La–La": 3.91, "Mn–Mn": 3.91}, "lowest_mixture_of_other_formulas": [{"formula": "BaLa2Mn3O9", "space_group": "P-3c1", "share_of_atoms": 0.75, "formation_energy_eV_per_atom": -2.857, "structure_is_from": "the Materials Project"}, {"formula": "LaMnO3", "space_group": "Pnma", "share_of_atoms": 0.25, "formation_energy_eV_per_atom": -3.01, "structure_is_from": "the Materials Project"}], "energy_above_that_mixture_meV_per_atom": 3}, "notes_on_the_results": {"notes": ["Through its 12 O, Ba shares faces with 6 La and 8 Mn, and corners with 12 La. Through its 12 O, La shares faces with 2 Ba, 4 La and 8 Mn, and corners with 4 Ba and 8 La. Through its 6 O, Mn shares faces with 2 Ba and 6 La, and corners with 6 Mn (Mn–O–Mn 176°).", "The crystal lies 7 meV per atom above another structure of this formula, one from the Materials Project in space group R-3c. That structure has a formation energy of −2.900 eV per atom and 12.0 Å³ per atom, and is listed with 40 atoms in its primitive cell. On its own mesh of k-points, that structure's gap is zero in r²SCAN+U (a full calculation may find another magnetic order, and a gap that differs by about 1 eV).", "The Mn ions lie on a symmetry axis and, by a rough count from the net moment, may have their d level partly filled, and no run started from a Jahn–Teller distortion that alternates from ion to ion. So r²SCAN+U could have missed a gap that needs such a distortion, or an order of the orbitals or charges.", "Occupations of the d shells' natural orbitals, out of 1 for each spin, with U = 1.7 eV on Mn: Mn, majority 1.00, 0.99 × 2, 0.70 × 2 and minority 0.21 × 2, 0.09 × 2, 0.08.", "The electrons with a U may settle in several states, and this is the lowest that a search found in this cell.", "The crystal comes out as a metal with its U, which suits insulators: a U favours moments, and an order of charges or orbitals that would open a gap can be missed."]}, "run_times": {"relaxation_and_ground_state": ["The learned potential PET-OMat, first guess at the structure, which DFT may not use (20 atoms): 14 s on 4 vCPUs (AMD EPYC).", "r²SCAN+U single point, 15 runs (20 atoms, spin-polarised): from 7 s to 30 s (both of those: 3×3×3 k-mesh, light settings) on 4 vCPUs, summing to 3.8 min.", "r²SCAN+U single point, 8 runs (spin-polarised): from 11 s (20 atoms, 5×5×5 k-mesh, light settings) to 88 s (80 atoms, 100 k-points) on 16 vCPUs, summing to 3.5 min.", "r²SCAN+U search for the lowest filling of the orbitals, 2 runs (20 atoms, 3×3×3 k-mesh, spin-polarised, light settings): 18 to 94 s each on 4 vCPUs.", "r²SCAN+U relaxation, 4 runs (spin-polarised): from 14 s (20 atoms, 6×6×6 k-mesh, 4 steps) to 2.1 min (80 atoms, 75 k-points, 7 steps) on 16 vCPUs, summing to 3.4 min.", "r²SCAN+U relaxation (80 atoms, 75 k-points, spin-polarised, 5 steps): 85 min on 32 vCPUs (Intel Xeon).", "r²SCAN+U single point, 2 runs (80 atoms, 100 k-points, spin-polarised): 27 min each on 32 vCPUs (Intel Xeon).", "r²SCAN+U single point with band energies, 2 runs (20 atoms, 8×8×8 k-mesh, spin-polarised): 10 s (bands at 4 k-points) and 18 s (bands at 50 k-points) on 16 vCPUs (AMD EPYC).", "Together these used 77 vCPU-hours."]}}